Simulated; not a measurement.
{"formula": "PbIBr", "space_group": "P3m1", "property": "effective masses", "method": {"name": "r²SCAN+rVV10 without spin–orbit coupling or phonons, as the bare bands' conductivity masses, averaged over each edge's carriers at 300 K", "program": "The DFT code and BoltzTraP2 26.3.1", "known_error": "Without spin–orbit coupling, masses in compounds of Tl, Pb, Bi, Po or At can be far off, and in our tests on two lead chalcogenides were about four times the measured ones or more."}, "notes": ["A carrier's mass is the harmonic mean over directions.", "The distance to the next band is the least at one k-point, among the states within 0.1 eV of the edge.", "Spin–orbit coupling on its heavy atoms can change the masses markedly.", "The remaining notes are on the crystal's structure and ground state.", "Without spin–orbit coupling, the gap in r²SCAN+rVV10 of a halide of Tl or Pb is typically about 10% too narrow.", "With spin–orbit coupling a gap in r²SCAN+rVV10 is usually too narrow, so it needn't be nearer the real one than the gap without."], "caution": "The crystal's structure or ground state is in some doubt; see the notes after the results.", "values": {"electron_mass_mₑ": 0.42, "electron_masses_by_direction_mₑ": {"in the ab plane": 0.31, "along c": 1.3}, "electron_density_of_states_mass_mₑ": 0.47, "effective_density_of_conduction_states_at_300_K_per_cm3": 8.2e+18, "conduction_bottom_at": "A", "distance_to_the_next_conduction_band_eV": 1.15, "hole_mass_mₑ": 1.2, "hole_masses_by_direction_mₑ": {"in the ab plane": 1.3, "along c": 1.0}, "hole_density_of_states_mass_mₑ": 2.0, "effective_density_of_valence_states_at_300_K_per_cm3": 7.2e+19, "valence_top_at": "A", "distance_to_the_next_valence_band_eV": 0.52}, "structure": {"cell": {"a": 4.484, "c": 6.651}, "sites": [["Pb", "1a", 0, 0, 0], ["I", "1b", "1/3", "2/3", 0.289], ["Br", "1c", "2/3", "1/3", 0.7565]], "relaxed_in": "r²SCAN+rVV10", "starting_structure": "a calculated one from the Alexandria database"}, "ground_state": {"method": "r²SCAN+rVV10", "program": "dft", "energy_above_hull_meV_per_atom": 23, "magnetic_order": "none"}, "notes_on_the_results": {"notes": ["The remaining notes are on the crystal's structure and ground state.", "The crystal lies 23 meV per atom above another structure of this formula, one from the Materials Project in space group Pnma."]}, "run_times": {"this_property": ["r²SCAN+rVV10 single point with band energies, 6 runs (3 atoms, 100 k-points): from 6 s (bands at 21 k-points) to 19 s (bands at 320 k-points) on 4 vCPUs (Intel Xeon), summing to 72 s.", "BoltzTraP2, band interpolation and Boltzmann transport (3 atoms, 2 bands, 598 irreducible k-points): 36 s on 4 vCPUs (AMD EPYC).", "Together these used 7.2 vCPU-minutes."]}}